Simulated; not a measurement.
{"formula": "C2H6FeO6", "space_group": "P2_1/c", "property": "band gap", "method": {"name": "HSE06, without phonons or spin–orbit coupling", "program": "dft", "known_error": "In our tests on 44 magnetic insulators of 3d metals, HSE06 missed the measured gap, mostly an edge of absorption, by 0.7 eV on average, and was usually too wide."}, "notes": ["Excitations within a partly filled d shell can absorb light far below this gap.", "Coordinates of k are in the reciprocal axes of the conventional cell.", "The remaining notes are on the crystal's structure and ground state.", "r²SCAN+U+rVV10 can choose the wrong magnetic order, or give one to a crystal that really has none."], "structure": {"cell": {"a": 8.694, "b": 6.988, "c": 9.36, "beta": 97.47}, "sites": [["Fe", "2a", 0, 0, 0], ["Fe", "2d", 0.5, 0, 0.5], ["H", "4e", 0.0396, 0.1486, 0.2765], ["H", "4e", 0.1658, 0.0423, 0.6221], ["H", "4e", 0.2057, 0.0972, 0.2328], ["H", "4e", 0.2623, 0.6224, 0.4491], ["H", "4e", 0.293, 0.0977, 0.9786], ["H", "4e", 0.4101, 0.7458, 0.7449], ["C", "4e", 0.1678, 0.6002, 0.0724], ["C", "4e", 0.4748, 0.2003, 0.2113], ["O", "4e", 0.0576, 0.7123, 0.0875], ["O", "4e", 0.0965, 0.1172, 0.1947], ["O", "4e", 0.2232, 0.007, 0.9229], ["O", "4e", 0.2805, 0.6411, 0.0053], ["O", "4e", 0.4056, 0.0906, 0.2875], ["O", "4e", 0.4189, 0.2469, 0.5861]], "relaxed_in": "r²SCAN+U+rVV10 (U = 2.5 eV on Fe)", "starting_structure": "a calculated one from the Materials Project"}, "values": {"band_gap_eV": 3.6, "gap_type": "direct", "valence_top_at": "zone-boundary point k = (0.5, 0.5, 0)", "conduction_bottom_at": "zone-boundary point k = (0.5, 0.5, 0)", "least_direct_gap_eV": 3.6, "sizes_of_the_largest_moments_within_atomic_spheres_μB": {"Fe": 3.49}}, "ground_state": {"method": "r²SCAN+U+rVV10", "program": "dft", "energy_above_hull_meV_per_atom": 84, "band_gap_eV": 2.91, "magnetic_order": "antiferromagnetic"}, "notes_on_the_results": {"notes": ["The valence bands are as high at the zone-boundary point k = (0.5, 0.5, −0.5), to within 0.01 eV."]}, "run_times": {"this_property": ["HSE06 single point with band energies (60 atoms, 18 k-points, bands at 6 k-points, spin-polarised): 1.8 min on 32 vCPUs (AMD EPYC)."]}}